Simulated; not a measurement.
{"formula": "Ag3ReI2Cl6", "space_group": "C2/m", "property": "relaxed structure and formation energy", "method": {"name": "r²SCAN+rVV10", "program": "dft"}, "notes": ["A learned potential took the relaxation's first steps, and DFT finished it. No distortion of lower symmetry was looked for, except any that an order of spins or orbitals brings, so the crystal may be unstable against one.", "The values with spin–orbit coupling rest on a further run, with no atom moved and the spins started along c. All the others leave it out.", "The hull is built from a list of measured and predicted phases of these elements, in the same method. Most of those were relaxed by a learned potential and then loosely by DFT, which in a few left the potential's cell as it was.", "In our tests the cohesive energies of 22 transition metals missed by 0.4 eV per atom on average, and a compound carries its elements' errors in proportion.", "The states at the Fermi level are averaged over about 0.1 eV.", "A label such as Ag1 counts that element's sites, in the structure's order.", "The formation energy is relative to fcc Ag, hcp Re, solid I₂ and Cl₂ molecules.", "Our list of phases has no other structure of this formula, so none was compared.", "Without a U, r²SCAN+rVV10 can turn an insulating oxide or halide with moments into a metal.", "The magnetic orders were compared without spin–orbit coupling, which is strong on Re, and can change which is lowest.", "r²SCAN+rVV10 can give a metal moments that are too large, or that the real one lacks, and can choose the wrong order."], "structure": {"cell": {"a": 14.373, "b": 7.398, "c": 5.791, "beta": 91.57}, "sites": [["Ag", "2a", 0, 0, 0], ["Ag", "4f", 0.25, 0.25, 0.5], ["Re", "2d", 0, 0.5, 0.5], ["I", "4i", 0.1853, 0, 0.185], ["Cl", "4i", 0.373, 0, 0.74], ["Cl", "8j", 0.0737, 0.2744, 0.7231]], "relaxed_in": "r²SCAN+rVV10", "before_relaxation": {"source": "a calculated one from the Alexandria database", "space_group": "C2/m", "cell": {"a": 14.627, "b": 7.814, "c": 6.051, "beta": 96.45}, "sites": [["Ag", "2a", 0, 0, 0], ["Ag", "4f", 0.25, 0.25, 0.5], ["Re", "2d", 0, 0.5, 0.5], ["I", "4i", 0.1806, 0, 0.2033], ["Cl", "4i", 0.3781, 0, 0.7196], ["Cl", "8j", 0.0759, 0.2862, 0.7233]]}}, "values": {"formation_energy_eV_per_atom": -0.654, "energy_above_hull_meV_per_atom": 11, "cohesive_energy_eV_per_atom": 3.01, "band_gap_eV": 0.0, "states_at_fermi_level_per_eV_per_atom": 0.33, "unenhanced_sommerfeld_coefficient_mJ_per_K2_per_mol_of_atoms": 0.78, "density_g_per_cm3": 5.27, "volume_Å3_per_atom": 25.65, "magnetic_order": "ferromagnetic", "kind_of_order_is_decided_in_this_method": true, "net_moment_μB_per_formula_unit": 2.0, "formation_energy_with_spin_orbit_eV_per_atom": -0.645, "band_gap_with_spin_orbit_eV": 0.0, "states_at_fermi_level_with_spin_orbit_per_eV_per_atom": 0.35, "dimensions_of_bonding": 3, "is_polar": false, "nearest_neighbours_Å": {"Re–Cl": 2.32, "Ag–I": 2.74, "Ag–Cl": 2.81}, "neighbours": {"Ag1": "4 Cl at 2.81 Å and 2 I at 2.84 Å [AgCl₄I₂ octahedron, angles 81 to 99°]", "Ag2": "2 I at 2.74 Å and 4 Cl (2 at 2.88 and 2 at 2.89 Å)", "Re": "6 Cl (2 at 2.32 and 4 at 2.35 Å) [ReCl₆ octahedron]", "I": "3 Ag (2 at 2.74 and 1 at 2.84 Å)", "Cl1": "1 Re at 2.32 Å and 2 Ag at 2.89 Å", "Cl2": "1 Re at 2.35 Å and 2 Ag at 2.81 and 2.88 Å"}, "shortest_distances_of_other_pairs_Å": {"Ag–Ag": 3.7}, "lowest_mixture_of_other_formulas": [{"formula": "Ag2ReCl6", "space_group": "R-3", "share_of_atoms": 0.75, "formation_energy_eV_per_atom": -0.827, "structure_is_from": "the Materials Project"}, {"formula": "AgI", "space_group": "P6_3mc", "share_of_atoms": 0.167, "formation_energy_eV_per_atom": -0.269, "structure_is_from": "the Materials Project"}, {"formula": "I2", "share_of_atoms": 0.083}], "energy_above_that_mixture_meV_per_atom": 11}, "notes_on_the_results": {"notes": ["Through its 2 I and 4 Cl, Ag1 shares corners with 8 Ag (Ag–I/Cl–Ag 123 to 124°) and 4 Re. Through its 2 I and 4 Cl, Ag2 shares edges with 2 Ag and 2 Re, and corners with 4 Ag (Ag–I/Cl–Ag 123 to 124°). Through its 6 Cl, Re shares edges with 4 Ag, and corners with 4 Ag.", "Its Fermi level lies about 0.5 eV below a gap of about 0.5 eV, with 1 hole between them for every 12 atoms."], "on_the_method": {"known_error": "On compounds with a large volume per atom in our tests, it missed measured formation enthalpies by 0.06 eV per atom and volumes by 1.7% on average. Its competing phases and elements may have used any of our builds. Put on one zero, their energies agreed within 0.13 meV per atom in nine of ten, but about one magnetic run in fifty ended in another state."}}, "run_times": {"relaxation_and_ground_state": ["The learned potential PET-MAD, first guess at the structure, which DFT may not use (12 atoms): 11 s on 4 vCPUs (AMD EPYC).", "r²SCAN+rVV10 single point, 2 runs (12 atoms): 14 s (72 k-points, light settings) and 21 s (30 k-points, spin-polarised) on 4 vCPUs (Intel Xeon).", "r²SCAN+rVV10 single point, 28 runs (spin-polarised): from 7 s (12 atoms, 60 k-points, light settings) to 6.6 min (48 atoms, 120 k-points) on 16 vCPUs, summing to 17 min.", "r²SCAN+rVV10 relaxation (12 atoms, 120 k-points, spin-polarised, 8 steps): 59 s on 16 vCPUs (AMD EPYC).", "r²SCAN+rVV10 single point with band energies, 2 runs (12 atoms, 480 k-points, spin-polarised): 81 s (bands at 205 k-points) and 82 s (bands at 46 k-points) on 16 vCPUs (Intel Xeon).", "r²SCAN+rVV10 single point with density of states (12 atoms, 64 k-points, 512-point k-mesh for the density of states, spin-polarised): 32 s on 16 vCPUs (Intel Xeon).", "r²SCAN+rVV10+SOC single point with density of states (12 atoms, 64 k-points, 512-point k-mesh for the density of states): 1.9 min on 16 vCPUs (Intel Xeon).", "Together these used 6.2 vCPU-hours."]}}